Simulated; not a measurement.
{"property": "migration barrier of a dopant or an impurity", "host": "TaN", "host_structure": "WC-type", "guest": "V", "defect": "V on a site of Ta, paired with a vacancy of Ta", "definition": "The highest point of the lowest path that was found on which the guest can travel without end in at least one direction, counted from the defect's lowest form (a form is a relaxed local minimum). As for diffusion in equilibrium, the path needn't pass through that form, though a guest that starts there has to get out of it first. Only paths on which the vacancy stays within 4.2 Å of the guest's site count, so the path has any way that the vacancy needs round the guest as well as their exchange. At most one host atom may be on a site of another element, and it has to stay near the guest. It leaves out the energy to form the vacancy.", "method": "Plane-wave PAW DFT in our DFT code, on the host's r²SCAN lattice, with the supercell fixed and all atoms free. Forms were relaxed from many starts and joined by climbing-image elastic bands, in r²SCAN at 420 eV, in 96 sites with 2×2×2 k-points. In all it took 14 relaxations and 21 bands in r²SCAN. r²SCAN's barrier is from single points on the deciding structures, at 520 eV with 5×5×4 k-points. The moments were free, from one start in which none was reversed. There is no zero-point, thermal, spin–orbit or added dispersion term.", "known_errors": "r²SCAN missed 10 measured activation energies of solutes in Cu and Al by 0.23 eV on average (at worst 0.56 too low). No other host was checked. The search can miss a lower form or path. A second one, with other random starts and twice the effort, moved 3 of 97 barriers by over 0.1 eV. VASP, on the same structures, came within 0.02 eV of 18 r²SCAN barriers of closed-shell defects in hosts with a gap, on average, and 0.11 at worst.", "migration_barrier_eV": {"r2SCAN": 3.42}, "r2SCAN_barrier_is_for_travel": "within the (0 0 1) plane", "highest_hop_in_which_the_guest_moves": {"top_over_the_lowest_form_eV": {"r2SCAN": 2.9}, "top_over_its_own_lower_end_in_r2SCAN_as_relaxed_eV": 2.88}, "directions": {"about": "These are r²SCAN's as relaxed, and those by extent count from form A. Directions and planes are in the conventional cell, and stand for their equivalents, which together may span more dimensions than one path does. All but the lowest had a lighter search, and so are upper bounds.", "r2SCAN_barriers_by_extent_of_travel_eV": {"within the (0 0 1) plane": 3.41, "in all three dimensions": 4.09}}, "path": {"about": "Structures and energies here are r²SCAN's as relaxed, before the final single points, and energies count from form A. A letter stands for all of a form's copies by symmetry, and a hop may be taken either way. Up to five of the lowest forms are listed, with those on the path. Other atoms than those named may lie well off their sites.", "forms": {"A": {"r2SCAN_energy_eV": 0.0, "is": "V on a site of Ta, with a site of Ta empty 2.9 Å from its own. Nearest to the guest are 6 N at 2.20 to 2.23 Å."}, "B": {"r2SCAN_energy_eV": 0.02, "is": "V on a site of Ta, with a site of Ta empty 4.1 Å from its own. Nearest to the guest are 6 N at 2.11 to 2.23 Å."}, "C": {"r2SCAN_energy_eV": 0.49, "is": "V on a site of Ta, with a site of Ta empty 2.9 Å from its own. Nearest to the guest are 6 N at 2.20 to 2.28 Å."}, "D": {"r2SCAN_energy_eV": 1.06, "is": "V between the sites, which leaves two sites empty, 2.9 Å apart. Nearest to the guest are 3 N at 1.89 Å."}}, "hops": [{"hop": 1, "between": ["A", "A"], "largest_moves": "Ta by 2.8 Å", "r2SCAN_energies_along_it_eV": [0.0, 1.06, 2.98, 3.41, 3.18, 2.16, 0.74, 0.02], "is_the_highest": true, "its_moments_or_occupations_change_on_the_way": true}, {"hop": 2, "between": ["A", "A"], "largest_moves": "V by 3.0 Å", "r2SCAN_energies_along_it_eV": [0.0, 0.87, 2.36, 2.86, 2.53, 1.75, 0.59, -0.01]}, {"hop": 3, "between": ["A", "A"], "largest_moves": "Ta by 2.9 Å", "r2SCAN_energies_along_it_eV": [0.0, 1.2, 2.51, 2.56, 2.65, 2.09, 0.83, 0.0]}], "a_sequence_of_hops_that_repeats": [1, 2, 3], "at_the_highest_saddle": "Nearest to the guest are 6 N at 2.20 to 2.24 Å."}, "r2SCAN_as_relaxed_by_sites_in_the_supercell_eV": {"96": 3.41}, "structures": {"about": "The cells are the host's r²SCAN ones. The atoms are those within 4.5 Å of the guest, in Å from it, as r²SCAN relaxed them. The saddle needn't lie beside the lowest form.", "space_group": "P-6m2 (187)", "conventional_cell_ang": [[2.936, 0.0, 0.0], [-1.468, 2.543, 0.0], [0.0, 0.0, 2.885]], "supercell_ang": [[0.0, -10.171, 0.0], [-8.808, 5.085, 0.0], [0.0, 0.0, -11.538]], "lowest_form": ["V 0.00 0.00 0.00", "N 1.40 -0.85 1.47", "N 1.40 -0.85 -1.47", "N -1.46 -0.82 -1.43", "N -1.46 -0.82 1.43", "N 0.04 1.72 -1.41", "N 0.04 1.72 1.41", "Ta 1.47 -2.40 0.00", "Ta 0.03 0.02 -2.85", "Ta 0.02 0.02 2.85", "Ta -1.46 -2.50 0.00", "Ta -2.90 0.03 0.00", "Ta -1.42 2.56 0.00", "Ta 1.51 2.55 0.00", "N 0.02 -3.35 1.43", "N 0.02 -3.35 -1.43", "N -2.90 1.72 1.43", "N -2.90 1.72 -1.43", "N 2.96 1.83 1.47", "N 2.96 1.83 -1.47", "Ta 2.96 0.03 2.74", "Ta 2.96 0.03 -2.74", "Ta -1.45 -2.51 2.88", "Ta -1.45 -2.51 -2.88", "Ta 1.48 -2.50 2.88", "Ta 1.48 -2.50 -2.88", "Ta -2.91 0.03 2.88", "Ta -2.91 0.03 -2.88", "Ta -1.43 2.57 -2.88", "Ta -1.43 2.57 2.88", "Ta 1.50 2.58 2.88", "Ta 1.50 2.58 -2.88"], "highest_saddle": ["V 0.00 0.00 0.00", "N -1.41 -0.90 -1.42", "N -1.41 -0.90 1.42", "N 0.07 1.67 1.42", "N 0.07 1.67 -1.42", "N 1.41 -0.81 1.53", "N 1.41 -0.81 -1.53", "Ta -2.84 -0.08 0.00", "Ta -1.35 2.50 0.00", "Ta 2.46 -1.43 0.00", "Ta 0.03 -0.02 -2.87", "Ta 0.03 -0.02 2.87", "Ta -1.40 -2.59 0.00", "Ta 1.54 2.51 0.00", "N -2.82 1.63 -1.47", "N -2.82 1.63 1.47", "N -0.05 -3.46 -1.49", "N -0.05 -3.46 1.49", "N 2.97 1.77 -1.49", "N 2.97 1.77 1.49", "Ta -2.89 -0.03 -2.89", "Ta -2.89 -0.03 2.89", "Ta -1.42 2.52 -2.89", "Ta -1.42 2.52 2.89", "Ta 2.97 0.00 -2.81", "Ta 2.97 0.00 2.81", "Ta 1.48 -2.57 2.81", "Ta 1.48 -2.57 -2.81", "Ta 1.52 2.54 -2.88", "Ta -1.44 -2.58 -2.88", "Ta -1.44 -2.58 2.88", "Ta 1.52 2.54 2.88"]}, "warnings_in_any_run_including_those_set_aside": {"cutoff_below_recommended": "The cutoff of 420 eV is below the recommended 500 eV.", "lost_moment": "An atom or the cell lost its initial magnetic moment.", "changed_spin": "The magnetic moment of an atom or the cell changed by 0.1 Bohr magnetons between two SCF runs.", "neb_electronic_states": "The barrier may be based on energies from two different electronic states.", "neb_end_point": "The last end point is at least 0.540 eV higher than another geometry on the same side of the energy maximum, so the barrier from this end point is underestimated."}, "run_times": ["a stretch of the search, which is many r²SCAN relaxations and elastic bands, in our DFT code, 5 runs (95 atoms): 1,463 to 6,772 s each on 16 vCPUs (AMD EPYC, Intel Xeon).", "r²SCAN single point, at the higher cutoff and on the finer mesh, in our DFT code, 4 runs (95 atoms): 650 to 1,201 s each on 16 vCPUs (AMD EPYC).", "r²SCAN single point, at the higher cutoff and on the finer mesh, in our DFT code, 4 runs (95 atoms): 362 to 803 s each on 32 vCPUs (AMD EPYC)."]}